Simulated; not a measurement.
{"defect": "a dangling bond on Ge, backed by two Si and one Ge", "passivant": "F", "place": "0.5 Å into the Si₀.₅Ge₀.₅ from interface 2, relaxed Si₀.₅Ge₀.₅(001) under SiO₂", "stack": "SiO₂ on relaxed Si₀.₅Ge₀.₅(001)", "series": ["one dangling bond's passivants (at H109, a dangling bond on Ge, backed by two Si and one Ge) in a stack of SiO₂ on relaxed Si₀.₅Ge₀.₅(001), by the passivant", "F on the dangling bonds in a stack of SiO₂ on relaxed Si₀.₅Ge₀.₅(001)", "F, at the dangling bond that H109 leaves in a stack of SiO₂ on relaxed Si₀.₇₅Ge₀.₂₅(001), and in stacks of the same bonding, by the channel's share of Ge"], "model": "The clean cell has 212 atoms and is 11.1 × 11.1 Å in the plane. It repeats 18 Å of Si₀.₅Ge₀.₅ and 12 Å of amorphous SiO₂, with no vacuum. In the plane the Si₀.₅Ge₀.₅ has r²SCAN's lattice constant (a = 5.550 Å). The alloy is ordered, but its atoms that bond to the film's anions are all Si, and those that bear H are Ge. Its band edges are those of a 16-atom cell, which in r²SCAN lay within 0.06 eV (about 10% of the gap) of the mean of six random 64-atom ones. The film is one small, fully bonded network of about 2.2 g/cm³, which stands in for the glass. The channel's atoms with one, two and three bonds to O number 5, 2 and 1 at interface 1, and 4, 3 and 2 at interface 2. The cell is one of 48 networks that were annealed by switching bonds under a model of springs, with four H atoms on chosen sorts of site. The learned potential PET-MAD relaxed the lowest, and r²SCAN chose among eight for a low energy, a clean gap, a small field in the channel and a usual density. The cell was aged until 47 anneals and pushes with PET-MAD proposed nothing that r²SCAN put 0.01 eV lower. r²SCAN then relaxed its atoms and its period. A real interface has many local structures, and this is only one.", "method": "Plane-wave PAW DFT in our DFT code, with waves that fade out about a cutoff of 510 eV and end at 561, the one k-point (¼, ¼, ¼) and 0.01 eV of Gaussian smearing. The meta-GGA r²SCAN and the screened hybrid HSE06 each relaxed all the atoms, at a fixed lattice. The learned potential PET-MAD, which knows no charge, relaxed 10 starts of the bare defect and 40 with the passivant, and proposed their forms. Rough neutral single points, and then the relaxed states' orbitals, suggested which charges could be stable with the Fermi level between about -1.6 and 2.5 eV on HSE06's scale below. No charge past ±4 was tried, nor past ±2 in a cell that differs from the clean one only by an O atom or an added H. r²SCAN relaxed the likeliest forms, and any that were built by rule, with the charge +1, 0 or −1 when bare and +2, +1 or 0 with the passivant. In each charge that the passivated one held, it also relaxed any new form among the lowest two that another learned potential found from those forms and 32 or more distortions. For the passivated defect that search had two rounds, whose starts and forms are counted together, repeats included. The second had more and other distortions, and handed up to twice as many forms to r²SCAN. HSE06 relaxed the lowest of them, and further starts. Each charge's lowest state was then solved again with a free spin and a search for lower electronic states. A charge counts only if it stays at the defect, and its periodic images are removed by this study's own solution of Komsa and Pasquarello's model for layered dielectrics. The single points are only of the charges that HSE06 holds. So small a cell can't show a shallow level. A layer's band edges are calculated apart, in the same functional on a k-mesh, and lined up by the potential at its inner atoms. They are the bulk material's, and lack a thin layer's confinement, though a monolayer's are those of the lone sheet. A crystal's have r²SCAN's shift from spin–orbit coupling, which nothing else has, and a glass's lie in the tails of its bands. No energy has vibrations or temperature.", "known_errors": "Against 10 measured activation energies of H₂'s reaction with dangling bonds and of the H's loss, with zero-point terms, HSE06 was 0.35 eV off on average (16% of their size). That missed our marks, but beat predicting no change between like cases. The others' mean misses were: HISS 0.36 eV (17%), r²SCAN 0.39 eV (18%). At the Si and Ge of a channel, its barriers counted from H₂ in the gas were on average 0.33 eV too low (21%), and its energies to free an H atom 0.48 eV too high (18%). Some of the measured barriers count from H₂ dissolved in the oxide, which could move that first error by 0.1 eV (6%) either way. Those are all in Si, SiGe, SiC or SiO₂, and no other material's, passivant's or step's energy was checked. r²SCAN's anharmonic X–H stretches were on average 2.6% from 12 measured ones, some of them on free surfaces. That failed our check, as it did no better between like cases than predicting no change. Against 10 measured levels of dangling bonds at Si and SiC under SiO₂, HSE06 was 0.58 eV off on average (28% of the gap). That failed our check, as it did no better between like cases than predicting no change. On Si its +1/0 levels were on average 0.31 eV too low (28%), and its 0/−1 levels 0.13 eV too high (12%). On SiC those of a C adatom over a second-layer C, which may not be the measured centre, were 2.01 eV too high (62%). Against 46 measured levels of main-group defects in bulk crystals, placed in the middle of such stacks' channels, HSE06 gave a value for 43, and was 0.13 eV off on average (7% of the gap). That missed our marks, but beat predicting no change between like cases. Against 24 measured levels of transition metals placed likewise, HSE06 was 0.18 eV off on average (13% of the gap). That passed our check. Against 9 measured levels in insulators, which are less surely assigned, HSE06 gave a value for 7, and was 0.54 eV off on average (8% of the insulator's calculated gap), mostly too low. That missed our marks, but beat predicting no change between like cases. Against 36 measured valence offsets at insulators, HSE06 was 0.73 eV off on average (36% of their size), mostly too low. That missed our marks, but beat predicting no change between like cases. HSE06's isotropic hyperfine couplings were a median of 22% from 9 measured ones. That missed our marks, but beat predicting no change between like cases. This stack's HSE06 barrier for electrons from Si₀.₅Ge₀.₅ into amorphous SiO₂, as a mean over its interfaces, is 0.82 eV (27%) under one laboratory's measurement. A 4×4 k-mesh moved r²SCAN's formation energies of seven defects by up to 0.03 eV (about 1%) in a stack on Si that is 12 Å wide, and a Si vacancy's by 0.18 eV (about 5%) in one of 11 Å. The search for forms had one round unless the method says two, and it can miss a lower one, above all in a glass. After one round, a harder search put some charge over 0.1 eV lower in r²SCAN in 18 of 70 random defects, by 0.55 eV on average (19% of those formation energies) and up to 1.3. After two, a third round did so in 8 of 50 others, by 0.47 eV on average (23% of those formation energies) and up to 1.0. A state with fewer than two unpaired electrons had our DFT code's light search for lower electronic states, and its standard one lowered none of 180 such states. In 139 defects, VASP's r²SCAN levels on the same structures differed by 0.02 eV on average (0.8% of the first layer's HSE06 gap). In 73 cases drawn at random, a wider search from another seed found a passivated form over 0.1 eV lower in r²SCAN for 21, by up to 3.44 eV (74% of its binding energy). In 69 cases, VASP's r²SCAN binding energy on the same structures differed by 0.03 eV on average (0.5%).", "notes": ["The stack was built round an H atom at this site, so a larger passivant may have less room than one that was there as the insulator grew.", "In each charge the search preferred forms in which the passivant stays as a cap on that atom. One with other bonds can be lower.", "The lone interstitial: In HSE06's charge +1 it brings the new bonds Si53–F213 and Si62–F213. In HSE06's charge −1 it brings the new bond Si53–F213.", "At a level outside the gap of Si₀.₅Ge₀.₅, one of the two charges would in time give its carrier to those bands. It stays at the defect here, since this thin cell's gap is wider or its own atoms hold it."], "conventions": "Edges, levels and orbitals count from each functional's own valence edge of Si₀.₅Ge₀.₅, where that layer comes nearest to the bare defect, though a lone interstitial inside that layer counts from the edge at its own place. A built-in field makes that edge vary with depth, which moves any energy that changes the charge. A binding energy is what it takes to remove the passivant, and a reaction energy is negative where passivation gives energy off. An energy at an edge or at mid-gap has the Fermi level there in Si₀.₅Ge₀.₅, and each defect in its lowest held charge. Atoms keep their numbers in the clean stack, added ones follow those, and z runs across the layers. Each near atom is at its periodic image nearest the defect, so a bond may cross the cell's edge. An IAO charge is an atom's charge in our DFT code's intrinsic atomic orbitals.", "band_edges_eV": {"HSE06": {"Si₀.₅Ge₀.₅": {"valence": 0.0, "conduction": 0.93}, "amorphous SiO₂": {"valence": -4.26, "conduction": 3.21}}, "HISS": {"Si₀.₅Ge₀.₅": {"valence": 0.0, "conduction": 1.18}, "amorphous SiO₂": {"valence": -4.79, "conduction": 3.75}}, "TASK": {"Si₀.₅Ge₀.₅": {"valence": 0.0, "conduction": 0.9}, "amorphous SiO₂": {"valence": -4.02, "conduction": 4.48}}, "r²SCAN": {"Si₀.₅Ge₀.₅": {"valence": 0.0, "conduction": 0.6}, "amorphous SiO₂": {"valence": -3.64, "conduction": 2.73}}, "G₀W₀ from HSE06, in the bulk crystal, on HSE06's scale, with no like correction to the defect's levels": {"known_error": "G₀W₀'s edges aren't shown to be better than the hybrids'. It has no vertex terms or vibrations, its gap of Si is 1.41 eV, or 26% over the 1.12 measured at room temperature, and a start from r²SCAN made seven crystals' gaps 6 to 15% narrower.", "Si₀.₅Ge₀.₅": {"valence": -0.55, "conduction": 0.62}}}, "binding_energy_eV": {"against a free F atom": {"with both in charge 0": {"HSE06": 4.8, "HISS": 4.89, "r²SCAN": 4.97}, "at the valence edge": {"HSE06": 4.8, "HISS": 4.89, "r²SCAN": 4.88}, "at mid-gap": {"HSE06": 4.47, "HISS": 4.74, "r²SCAN": 4.58}, "at the conduction edge": {"HSE06": 4.01, "HISS": 4.15, "r²SCAN": 4.28}}, "against interstitial F, as found at one place 8.8 Å into the Si₀.₅Ge₀.₅": {"at the valence edge, where HSE06 gives that the charge +1": {"HSE06": 1.69, "r²SCAN": 1.76}, "at mid-gap, where HSE06 gives that the charge +1": {"HSE06": 1.83, "r²SCAN": 1.67}, "at the conduction edge, where HSE06 gives that the charge −1": {"HSE06": 0.95, "r²SCAN": 1.08}}}, "reaction_energy_at_mid-gap_eV": {"exchanging atoms with F₂ molecules": {"HSE06": -3.7, "HISS": -4.09, "r²SCAN": -3.73}, "from HF, giving off 1/2 H₂": {"HSE06": -0.79, "HISS": -1.05, "r²SCAN": -0.91}}, "effect on the gap of Si₀.₅Ge₀.₅": {"bare, it has a deep level in the gap; with the passivant, it is neutral across the gap": ["HSE06", "HISS"], "bare, it has the charge −1 across the gap, as a fixed charge or an ionised acceptor; with the passivant, it is neutral across the gap": ["TASK", "r²SCAN"]}, "lowest_held_charges_as_the_Fermi_level_rises_through_that_gap": {"bare": {"HSE06": ["0", "−1"], "HISS": ["0", "−1"], "TASK": ["−1"], "r²SCAN": ["−1"]}, "passivated": {"HSE06": ["0"], "HISS": ["0"], "TASK": ["0"], "r²SCAN": ["0"]}}, "charge_transition_levels_eV": {"bare": {"+1/0": {"HSE06": -0.48, "HISS": -0.38, "TASK": -0.88, "r²SCAN": -0.71}, "0/−1": {"HSE06": 0.14, "HISS": 0.44, "TASK": -0.04, "r²SCAN": -0.09}}, "passivated": {"+2/0": {"r²SCAN": -1.41}}}, "agreement_of_the_functionals": {"spread_of_the_binding_energy_at_mid-gap": "0.27 eV, or 6% of HSE06's binding energy", "all_give_the_reaction_with_the_elements_one_sign": true}, "bare_at_mid-gap_in_HSE06": [{"charge": "−1", "net_spin_moment_mu_B": 0, "atoms": [{"atom": "Ge3", "bonds_angstrom": {"Si108": 2.394, "Si12": 2.464, "Ge11": 2.534}, "bond_angles_degrees": [86.6, 97.1, 101.0], "iao_charge": -0.3, "iao_charge_in_the_clean_stack": -0.03}], "largest_move_of_a_host_atom_angstrom": {"within 5 Å": 0.45, "beyond": 0.14}, "localised_orbitals": [{"eV": -0.3, "spin": "both", "filling": 1.0, "share_on_the_near_atoms": 0.6, "largest_shares": {"Ge3": 0.34, "Si12": 0.08}}], "included_correction_for_periodic_images_eV": 0.05}], "passivated_in_HSE06": [{"charge": "+2", "net_spin_moment_mu_B": 0, "atoms": [{"atom": "F213", "bonds_angstrom": {"Ge3": 1.76}, "iao_charge": -0.54}, {"atom": "Ge3", "bonds_angstrom": {"F213": 1.76, "Si108": 2.362, "Si12": 2.417, "Ge11": 2.474}, "bond_angles_degrees": [99.7, 100.9, 108.7, 109.4, 117.8, 120.0], "iao_charge": 0.47, "iao_charge_in_the_clean_stack": -0.03}, {"atom": "Si4", "bonds_angstrom": {"O191": 1.591, "O110": 1.593, "Ge5": 2.44}, "bond_angles_degrees": [114.9, 121.2, 122.5], "iao_charge": 1.37, "iao_charge_in_the_clean_stack": 1.47}, {"atom": "O111", "bonds_angstrom": {"Si7": 1.663, "Si15": 1.679}, "bond_angles_degrees": [99.4], "iao_charge": -0.87, "iao_charge_in_the_clean_stack": -0.9}], "new_bonds_angstrom": {"Ge3–F213": 1.76, "Si7–O111": 1.66}, "broken_bonds_angstrom": {"Si4–O111": 3.36}, "largest_move_of_a_host_atom_angstrom": {"within 5 Å": 1.41, "beyond": 0.43}, "included_correction_for_periodic_images_eV": 0.15}, {"charge": "0", "net_spin_moment_mu_B": 0, "atoms": [{"atom": "F213", "bonds_angstrom": {"Ge3": 1.759}, "iao_charge": -0.54}, {"atom": "Ge3", "bonds_angstrom": {"F213": 1.759, "Si108": 2.342, "Si12": 2.411, "Ge11": 2.475}, "bond_angles_degrees": [100.0, 102.5, 108.6, 109.3, 115.7, 120.4], "iao_charge": 0.46, "iao_charge_in_the_clean_stack": -0.03}], "new_bonds_angstrom": {"Ge3–F213": 1.76}, "largest_move_of_a_host_atom_angstrom": {"within 5 Å": 0.12, "beyond": 0.07}, "included_correction_for_periodic_images_eV": 0.0, "near_atoms_angstrom": {"F213": [0.63, 0.53, -0.32], "Ge3": [-0.63, -0.53, 0.32], "Si12": [0.63, -2.05, 1.71], "Si108": [-2.16, -1.35, -1.24], "Ge11": [-2.14, 0.82, 1.75], "O200": [-1.68, 1.75, -2.02], "O110": [1.35, 3.24, 0.26], "O111": [3.23, 1.47, 0.21], "O163": [-2.91, -2.19, -0.08], "Ge20": [2.0, -0.55, 3.02], "O172": [-3.21, -0.29, -1.89], "O211": [-1.75, -2.36, -2.43], "Si19": [-0.68, 2.15, 3.09], "O177": [0.6, 1.91, -3.32], "Si15": [3.63, 0.56, 1.5], "Si4": [2.78, 2.89, -0.43], "Si10": [0.49, 3.68, 1.61], "Si122": [-0.87, 2.51, -3.19], "O191": [2.72, 2.75, -2.07]}}], "charges_tried_and_not_held_with_the_passivant": {"HSE06": {"+1": "the charge or a change of bonds went elsewhere in the stack"}, "r²SCAN": {"+1": "a hole lay in the stack's own filled states, wholly or in part"}}, "run_times": ["r²SCAN relaxation in our DFT code, 34 runs (211 to 213 atoms): 49 to 928 s each on 16 vCPUs (AMD EPYC, AMD EPYC 9755, AMD EPYC 9R45, Intel Xeon, Intel Xeon 6975P-C).", "search of the defect's forms with the learned potential PET-MAD, 5 runs (211 to 213 atoms): 144 to 301 s each on 16 vCPUs (AMD EPYC, Intel Xeon).", "r²SCAN single point with a search for lower states in our DFT code, 7 runs (211 to 213 atoms): 129 to 383 s each on 16 vCPUs (AMD EPYC, Intel Xeon).", "r²SCAN rough single points on the proposed forms in our DFT code, 8 runs (211 to 213 atoms): 36 to 260 s each on 16 vCPUs (AMD EPYC, AMD EPYC 9755, Intel Xeon, Intel Xeon 6975P-C, Intel Xeon Platinum 8259CL).", "HSE06 relaxation in our DFT code, 9 runs (211 to 213 atoms): 252 to 2,204 s each on 16 vCPUs (AMD EPYC, Intel Xeon).", "HSE06 single point with a search for lower states in our DFT code, 4 runs (212 to 213 atoms): 34 to 36 s each on one H100.", "HSE06 single point with a search for lower states in our DFT code, 5 runs (211 to 213 atoms): 487 to 1,132 s each on 32 vCPUs (AMD EPYC, AMD EPYC 9755, Intel Xeon).", "HISS single point with a search for lower states in our DFT code, 3 runs (211 atoms): 709 to 1,340 s each on 32 vCPUs (Intel Xeon).", "HISS single point with a search for lower states in our DFT code (212 atoms): 56 s on one H200.", "TASK single point with a search for lower states in our DFT code, 4 runs (211 to 212 atoms): 108 to 173 s each on 16 vCPUs (AMD EPYC).", "r²SCAN relaxation in our DFT code, 7 runs (212 atoms): 11 to 22 s each on one H100.", "relaxations with a learned potential, and not DFT, 9 runs (212 to 213 atoms): 2 to 16 s each on one shared H100.", "r²SCAN single point with a search for lower states in our DFT code, 3 runs (212 to 213 atoms): 12 to 15 s each on one H100.", "HSE06 relaxation in our DFT code, 3 runs (212 atoms): 14 to 34 s each on one H100.", "HISS single point with a search for lower states in our DFT code, 2 runs (212 atoms): 49 to 50 s each on one H100.", "TASK single point with a search for lower states in our DFT code, 2 runs (212 atoms): 12 s each on one H100."]}